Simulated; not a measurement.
{"formula": "La2Ti3O9", "space_group": "P6_3/m", "property": "electric field gradients and quadrupole couplings", "method": {"name": "r²SCAN", "program": "dft", "known_error": "In our tests on 74 crystals, 83 quadrupole couplings of various elements lay typically 10% from the measured ones, and within 25% four times in five, though small ones can be far off."}, "notes": ["The gradients are for atoms at rest. Vzz is the tensor's principal value of largest size. A coupling is the size of eQVzz/h, for the isotope's tabulated quadrupole moment Q (Stone, IAEA, INDC(NDS)-0833, 2021). A site's number counts its element's sites in the structure's order.", "The remaining notes are on the crystal's structure and ground state.", "In a wide-gap oxide of Ti, V, Nb, Ta, Mo or W, the gap in r²SCAN is typically 0 to 15% below the measured edge of absorption, by our tests."], "caution": "The crystal's structure or ground state is in some doubt; see the notes after the results.", "structure": {"cell": {"a": 6.924, "c": 10.632}, "sites": [["La", "4f", "1/3", "2/3", 0.0452], ["Ti", "6h", 0.3094, 0.0789, 0.25], ["O", "6h", 0.076, 0.7937, 0.25], ["O", "12i", 0.0642, 0.6202, 0.61]], "relaxed_in": "r²SCAN", "starting_structure": "a calculated one from the Materials Project"}, "values": {"sites": {"La": {"Vzz_1e21_V_per_m2": 6.85, "asymmetry": 0.0, "Vzz_axis": "along c", "isotope": "139La", "quadrupole_coupling_size_MHz": 34.1, "highest_NQR_line_MHz": 7.31}, "Ti": {"Vzz_1e21_V_per_m2": 6.06, "asymmetry": 0.04, "isotope": "49Ti", "quadrupole_coupling_size_MHz": 36.2, "highest_NQR_line_MHz": 7.76}, "O1": {"Vzz_1e21_V_per_m2": -1.96, "asymmetry": 0.8, "isotope": "17O", "quadrupole_coupling_size_MHz": 1.21, "highest_NQR_line_MHz": 0.332}, "O2": {"Vzz_1e21_V_per_m2": -0.82, "asymmetry": 0.37, "isotope": "17O", "quadrupole_coupling_size_MHz": 0.508, "highest_NQR_line_MHz": 0.149}}}, "ground_state": {"method": "r²SCAN", "program": "dft", "energy_above_hull_meV_per_atom": 139, "magnetic_order": "none"}, "notes_on_the_results": {"notes": ["The remaining notes are on the crystal's structure and ground state.", "Another structure of this formula, one from the Materials Project in space group C2, lies 109 meV per atom below the crystal."]}, "run_times": {"this_property": ["r²SCAN single point with electric field gradients (28 atoms, 144 k-points): 8 s on 16 vCPUs (AMD EPYC)."]}}